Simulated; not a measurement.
{"formula": "NaGaH3BP2O10", "space_group": "C2/c", "property": "Bader charges", "method": {"name": "r²SCAN, with Bader's analysis of the density", "program": "our DFT code", "known_error": "In our tests on over 100 crystals, our DFT code's and VASP's mean charges of an element differed by 0.01 e in the median, and by about 0.3 e at most, in perchlorates, where our DFT code's match a calculation with all the electrons."}, "notes": ["Sites are numbered by element in the order of the structure's list, and are given only where an element's atoms differ by 0.05 e or more.", "A Bader charge is not an oxidation state: in a salt it's usually smaller, and in an alloy it also counts how the atoms share the space.", "Our own script averages the atoms' charges, and gives any maximum of the density on a bond between two like atoms of a non-metal or metalloid to those atoms.", "The remaining notes are on the crystal's structure and ground state.", "The gap in r²SCAN is typically 20 to 30% too narrow, by our tests."], "caution": "The crystal's structure or ground state is in some doubt; see the notes after the results.", "structure": {"cell": {"a": 10.395, "b": 8.114, "c": 9.074, "beta": 116.5}, "sites": [["Na", "4e", 0, 0.1351, 0.25], ["Ga", "4c", 0.25, 0.25, 0], ["H", "4d", 0.25, 0.25, 0.5], ["H", "8f", -0.0099, 0.3181, 0.9272], ["B", "4e", 0, 0.5298, 0.25], ["P", "8f", 0.2224, 0.0666, 0.6778], ["O", "8f", 0.0621, 0.3703, 0.9013], ["O", "8f", 0.1108, 0.4205, 0.2484], ["O", "8f", 0.1619, 0.1995, 0.5413], ["O", "8f", 0.1719, 0.1064, 0.11], ["O", "8f", 0.1743, 0.0983, 0.8105]], "relaxed_in": "r²SCAN", "starting_structure": "a measured one from the Crystallography Open Database"}, "values": {"mean_charges_e": {"Na": 0.91, "Ga": 2.12, "H": 0.65, "B": 2.46, "P": 3.89, "O": -1.52}, "charges_of_unlike_sites_e": {"O1": -1.4, "O2": -1.62, "O3": -1.52, "O4": -1.53, "O5": -1.54}, "mean_basin_volumes_Å3": {"Na": 8.6, "Ga": 6.7, "H": 1.6, "B": 1.1, "P": 2.7, "O": 14.5}}, "ground_state": {"method": "r²SCAN", "program": "our DFT code", "energy_above_hull_meV_per_atom": 0, "magnetic_order": "none"}, "notes_on_the_results": {"notes": ["The remaining notes are on the crystal's structure and ground state.", "Learned potentials relaxed some other structures of this formula and put them higher, and DFT didn't calculate them, so one may still be lower."]}, "run_times": {"this_property": ["Our DFT code, r²SCAN single point with Bader charges (36 atoms, 128 k-points): 22 s on 16 vCPUs (AMD EPYC)."]}}